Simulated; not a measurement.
{"formula": "C10H20N4O4S", "space_group": "P-1", "property": "refractive index and optical absorption", "method": {"name": "r²SCAN+rVV10 by independent particles, moved to HSE06's gap, without excitons, local fields, phonons or spin–orbit coupling", "program": "dft", "known_error": "In our tests on 54 crystals with direct gaps over 1.2 eV, it missed the refractive index measured below the gap by 3% on average, while Abbe numbers were about a quarter too high, and absorption near the edge was often only half the measured."}, "notes": ["Local fields would lower the index and the absorption most for light polarised perpendicular to its chains.", "Coordinates of k are in the reciprocal axes of the conventional cell.", "The remaining notes are on the crystal's structure and ground state.", "The gap in r²SCAN+rVV10 is typically 20 to 30% too narrow, by our tests."], "values": {"refractive_index_at_long_wavelengths": 1.68, "electronic_permittivity": 2.83, "refractive_index_at_589_nm": 1.71, "refractive_index_at_589_nm_by_polarisation": {"at 31° from a": 1.56, "at 20° from c": 1.74, "at 40° from b": 1.82}, "birefringence_at_long_wavelengths": 0.237, "birefringence_at_589_nm": 0.262, "abbe_number": 34, "onset_of_direct_absorption_at_1_per_μm_eV": 4.55, "onset_above_band_gap_eV": 0.01, "onset_of_direct_absorption_at_10_per_μm_eV": 4.59, "direct_absorption_at_589_nm_per_μm": 0, "efficiency_of_an_ideal_solar_cell_0.5_μm_thick_by_direct_absorption_percent": 0.0}, "structure": {"cell": {"a": 3.865, "b": 11.713, "c": 15.387, "alpha": 70.17, "beta": 88.13, "gamma": 91.72}, "sites": [["C", "2i", 0.0109, 0.3079, 0.5562], ["C", "2i", 0.1812, 0.3167, 0.4642], ["C", "2i", 0.217, 0.9475, 0.8947], ["C", "2i", 0.276, 0.197, 0.4537], ["C", "2i", 0.2789, 0.9739, 0.7923], ["C", "2i", 0.3244, 0.3934, 0.917], ["C", "2i", 0.3936, 0.2168, 0.3541], ["C", "2i", 0.4181, 0.6815, 0.2031], ["C", "2i", 0.4131, 0.8674, 0.7683], ["C", "2i", 0.5053, 0.1038, 0.3347], ["H", "1a", 0, 0, 0], ["H", "1g", 0, 0.5, 0.5], ["H", "2i", 0.008, 0.3653, 0.41], ["H", "2i", 0.0519, 0.1327, 0.4744], ["H", "2i", 0.0394, 0.0053, 0.7577], ["H", "2i", 0.1583, 0.7703, 0.2769], ["H", "2i", 0.1436, 0.8369, 0.1562], ["H", "2i", 0.1835, 0.257, 0.3086], ["H", "2i", 0.2043, 0.4128, 0.0407], ["H", "2i", 0.2243, 0.7903, 0.7933], ["H", "2i", 0.3019, 0.0312, 0.3589], ["H", "2i", 0.2673, 0.9325, 0.626], ["H", "2i", 0.411, 0.378, 0.4535], ["H", "2i", 0.3525, 0.1639, 0.1941], ["H", "2i", 0.357, 0.4754, 0.734], ["H", "2i", 0.4471, 0.2858, 0.0461], ["H", "2i", 0.3864, 0.5846, 0.3388], ["H", "2i", 0.478, 0.1561, 0.5013], ["H", "2i", 0.3922, 0.7145, 0.6672], ["H", "2i", 0.4353, 0.7649, 0.0645], ["H", "2i", 0.4597, 0.0531, 0.7663], ["O", "2i", 0.039, 0.7901, 0.3807], ["O", "2i", 0.0639, 0.0302, 0.9179], ["O", "2i", 0.0825, 0.59, 0.4354], ["O", "2i", 0.31, 0.852, 0.9522], ["N", "2i", 0.2281, 0.769, 0.2118], ["N", "2i", 0.3292, 0.3625, 0.0082], ["N", "2i", 0.5048, 0.5918, 0.2768], ["N", "2i", 0.4773, 0.3095, 0.8847], ["S", "2i", 0.1439, 0.5212, 0.8508]], "relaxed_in": "r²SCAN+rVV10", "starting_structure": "a measured one from the Crystallography Open Database"}, "ground_state": {"method": "r²SCAN+rVV10", "program": "dft", "energy_above_hull_meV_per_atom": 96, "magnetic_order": "none"}, "notes_on_the_results": {"notes": ["Every transition is moved up by 0.79 eV, which makes the least direct gap 4.55 eV, as in HSE06. That is also its band gap, to within 0.02 eV.", "The transition across r²SCAN+rVV10's least direct gap, at the zone-boundary point k = (0, 0.5, 0.5), is forbidden or nearly so: its Kane energy 2|p|²/m is under 0.01 eV. The first transition at that point whose mean Kane energy is 1 eV or more lies 0.05 eV higher. But absorption is strong just above that gap, so the transition across the least direct gap doesn't describe the edge.", "Some polarisation reaches 1 per μm at 4.55 eV, and each has done so by 4.99 eV. But they don't all reach it at once until 5.82 eV.", "Up to 12 eV, the mean ε₂, smoothed, has 5 peaks, of which the lowest in energy and the most prominent are 1.1 at 4.9 eV, 1.7 at 6.1 eV, 2.0 at 8.1 eV and 2.1 at 9.7 eV.", "The onsets share the error of HSE06's gap. In our tests on crystals other than halides to which it gave 4 to 6 eV, HSE06 missed 14 measured band gaps by 0.4 eV on average, nearly always too narrow, and 28 edges of absorption by as much, either way.", "The remaining notes are on the crystal's structure and ground state.", "Its volume ends 6% smaller than in the measured structure from which it began. The calculation leaves out thermal and zero-point expansion."]}, "run_times": {"this_property": ["HSE06 single point with band energies (78 atoms, 12 k-points, bands at 6 k-points): 55 s on 32 vCPUs (AMD EPYC).", "r²SCAN+rVV10 single point with independent-particle optics, 2 runs (78 atoms, 32 k-points): 43 s (1 k-point for the optics, 112 empty bands) and 14 min (171 empty bands) on 16 vCPUs (AMD EPYC).", "Together these used 4.4 vCPU-hours."]}}